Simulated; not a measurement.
{"formula": "RbK(OH)Br", "space_group": "P2_1/m", "property": "orbital make-up of the electronic states", "method": {"name": "r²SCAN+rVV10, with Löwdin's projections of the states", "program": "our DFT code", "known_error": "In our tests on 61 crystals, our DFT code and VASP agreed within 0.05 eV on a centre and 1 point on a share nine times in ten, but another choice of orbitals often changes a share by 10 to 60% of itself, and typically moves a centre by 0.1 eV, or by 0.3 for an early metal's d and 0.7 for a metal's p."}, "notes": ["Our DFT code projects the states on free atoms' orbitals, made orthogonal by Löwdin's method, and our own script averages over energy, so counts and shares are approximate.", "A shell's centre is the mean energy of the middle 80% of its filled states, over all its element's atoms, and its marks are the means around their 10% and 90% points. Its count includes its share of the bonds, so a formally empty shell has one too.", "What a shell has below the lowest energy that is counted, as in the 2s bands of N, O and F, is left out, so its count can be short.", "Energies are from the valence-band top, and states are counted down to −12 eV, or −17 for Rb 4p and K 3p. A shell may have gaps between its marks, so its centre is a mean and needn't be a level. Weight in a distant band can pull a mark far out, and the centre too.", "The shares of the highest filled and the lowest empty state are means over any states that are degenerate with them. Those within 0.3 eV can differ, since a flatter band nearby can outweigh that state.", "These states are calculated without spin–orbit coupling, which would split Br 4p and Rb 4p.", "The remaining notes are on the crystal's structure and ground state.", "The gap in r²SCAN+rVV10 is typically 20 to 30% too narrow, by our tests."], "caution": "Some of these results are doubtful; see the notes after them.", "values": {"filled_shells": {"Rb 4p": {"electrons_per_atom": 6.0, "centre_eV": -9.34, "lower_mark_eV": -9.5, "upper_mark_eV": -9.2}, "K 3p": {"electrons_per_atom": 6.0, "centre_eV": -11.62, "lower_mark_eV": -11.7, "upper_mark_eV": -11.5}, "O 2p": {"electrons_per_atom": 5.3, "centre_eV": -0.97, "lower_mark_eV": -3.9, "upper_mark_eV": 0.0}, "H 1s": {"electrons_per_atom": 0.3, "centre_eV": -3.85, "lower_mark_eV": -3.9, "upper_mark_eV": -3.8}, "Br 4p": {"electrons_per_atom": 5.8, "centre_eV": -1.3, "lower_mark_eV": -1.6, "upper_mark_eV": -0.9}}, "shares_within_0.3_eV_of_the_valence_band_top_percent": {"O 2p": 91, "Br 4p": 4, "the rest": 5}, "shares_within_0.3_eV_of_the_conduction_band_bottom_percent": {"H 1s": 2, "Br 4p": 1, "O 2p": 1, "the rest": 95}, "shares_of_the_highest_filled_state_percent": {"O 2p": 85, "Br 4p": 12, "the rest": 3}, "shares_of_the_lowest_empty_state_percent": {"H 1s": 2, "O 2p": 1, "the rest": 97}}, "structure": {"cell": {"a": 6.77, "b": 4.321, "c": 8.61, "beta": 108.61}, "sites": [["Rb", "2e", 0.2082, 0.25, 0.3859], ["K", "2e", 0.2076, 0.25, 0.9676], ["O", "2e", 0.8126, 0.25, 0.8358], ["H", "2e", 0.6621, 0.25, 0.8003], ["Br", "2e", 0.6723, 0.25, 0.2845]], "relaxed_in": "r²SCAN+rVV10", "starting_structure": "a calculated one from the Open Quantum Materials Database"}, "ground_state": {"method": "r²SCAN+rVV10", "program": "our DFT code", "energy_above_hull_meV_per_atom": 15, "magnetic_order": "none"}, "notes_on_the_results": {"notes": ["The highest energy at which Rb 4p holds most of the states is −9.17 eV, and the next band begins 5.25 eV above that. The highest energy at which K 3p holds most of the states is −11.52 eV, and the next band begins 1.90 eV above that.", "The rest of the states lies in shells that aren't named, such as most elements' outer s, or in no orbital, as between the atoms. At the conduction-band bottom it is so large that the named shells are a poor description. Most metals' empty p shells aren't projected on, so their neighbours' counts and shares take in part of that weight."]}, "run_times": {"this_property": ["Our DFT code, r²SCAN+rVV10 single point with density of states (10 atoms, 72 k-points, 819-point k-mesh for the density of states): 22 s on 16 vCPUs (Intel Xeon)."]}}